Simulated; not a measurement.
{"formula": "Ba2Sr2Au", "space_group": "P4/mmm", "property": "orbital make-up of the electronic states", "method": {"name": "r²SCAN, with Löwdin's projections of the states", "program": "our DFT code", "known_error": "In our tests on 61 crystals, our DFT code and VASP agreed within 0.05 eV on a centre and 1 point on a share nine times in ten, but another choice of orbitals often changes a share by 10 to 60% of itself, and typically moves a centre by 0.1 eV, or by 0.3 for an early metal's d and 0.7 for a metal's p."}, "notes": ["Our DFT code projects the states on free atoms' orbitals, made orthogonal by Löwdin's method, and our own script averages over energy, so counts and shares are approximate.", "A shell's centre is the mean energy of the middle 80% of its filled states, over all its element's atoms, and its marks are the means around their 10% and 90% points. Its count includes its share of the bonds, so a formally empty shell has one too.", "Energies are from the Fermi level, and states are counted down to −12 eV, or −17 for Ba 5p. A shell may have gaps between its marks, so its centre is a mean and needn't be a level. Weight in a distant band can pull a mark far out, and the centre too.", "Densities of states are of both spins, and are converged to about 5%, except beside narrow peaks and in dips. Those at the Fermi level are averaged over about 0.1 eV, so beside a steep edge they take in its tail.", "The rest of the states lies in shells that aren't named, such as most elements' outer s, or in no orbital, as between the atoms. Most metals' empty p shells aren't projected on, so their neighbours' counts and shares take in part of that weight.", "The empty d shells of Ba and Sr are projected on for the shares, and not for the counts.", "The d shells of Ba and Sr are wide enough to take in part of the neighbours' states, so their weight at the Fermi level can be too high.", "These states are calculated without spin–orbit coupling, which would split Au 5d and Ba 5p."], "structure": {"cell": {"a": 6.298, "c": 6.476}, "sites": [["Ba", "1a", 0, 0, 0], ["Ba", "1c", 0.5, 0.5, 0], ["Sr", "2e", 0, 0.5, 0.5], ["Au", "1b", 0, 0, 0.5]], "relaxed_in": "r²SCAN", "starting_structure": "a calculated one from the Alexandria database"}, "values": {"filled_shells": {"Ba 5p": {"electrons_per_atom": 6.0, "centre_eV": -14.74, "lower_mark_eV": -15.0, "upper_mark_eV": -14.4}, "Au 5d": {"electrons_per_atom": 9.9, "centre_eV": -4.91, "lower_mark_eV": -5.1, "upper_mark_eV": -4.8}}, "states_at_the_fermi_level_per_eV_per_atom": 0.84, "mean_states_per_eV_per_atom_in_ranges_from_the_fermi_level": {"−1.5 to 0 eV": 0.69, "−0.3 to 0 eV": 0.83, "0 to 0.3 eV": 0.92, "0 to 1.5 eV": 1.57}, "shares_at_the_fermi_level_percent": {"Ba 5d": 55, "Sr 4d": 26, "Au 5d": 1, "the rest": 19}, "states_at_the_fermi_level_per_eV_per_atom_of_its_element": {"Ba 5d": 1.15, "Sr 4d": 0.54, "Au 5d": 0.028}}, "ground_state": {"method": "r²SCAN", "program": "our DFT code", "energy_above_hull_meV_per_atom": 14, "magnetic_order": "none"}, "notes_on_the_results": {"notes": ["Within 1.5 eV of the Fermi level the density of states, per eV and atom and averaged over about 0.1 eV, is highest (2.10) at +1.05 eV. Within 1.5 eV of the Fermi level it is lowest (0.22) at −1.30 eV."]}, "run_times": {"this_property": ["Our DFT code, r²SCAN single point with density of states, 2 runs (5 atoms, 6×6×6 k-mesh, 1,210-point k-mesh for the density of states): 39 to 41 s each on 4 vCPUs (AMD EPYC).", "Of these, the runs added for the analysis of the shells (methods run: r²SCAN) used 2.7 vCPU-minutes.", "Of these, the runs added for the analysis of the Fermi level (methods run: r²SCAN) used 2.6 vCPU-minutes.", "A calculation may also rest on runs that weren't added for it."]}}